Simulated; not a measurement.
{"formula": "CaAg5Ga2", "space_group": "Immm", "property": "Bader charges", "method": {"name": "r²SCAN, with Bader's analysis of the density", "program": "our DFT code", "known_error": "In our tests on over 100 crystals, our DFT code's and VASP's mean charges of an element differed by 0.01 e in the median, and by about 0.3 e at most, in perchlorates, where our DFT code's match a calculation with all the electrons."}, "notes": ["Sites are numbered by element in the order of the structure's list, and are given only where an element's atoms differ by 0.05 e or more.", "A Bader charge is not an oxidation state: in a salt it's usually smaller, and in an alloy it also counts how the atoms share the space.", "Our own script averages the atoms' charges, and gives any maximum of the density on a bond between two like atoms of a non-metal or metalloid to those atoms.", "Electrons between the atoms, as in an electride, count as an atom's unless the density has a maximum there."], "structure": {"cell": {"a": 3.979, "b": 7.716, "c": 10.177}, "sites": [["Ca", "2a", 0, 0, 0], ["Ag", "2d", 0.5, 0, 0.5], ["Ag", "8l", 0, 0.1905, 0.3555], ["Ga", "4j", 0.5, 0, 0.2381]], "relaxed_in": "r²SCAN", "starting_structure": "a calculated one from the Alexandria database"}, "values": {"mean_charges_e": {"Ca": 1.42, "Ag": -0.28, "Ga": -0.01}, "charges_of_unlike_sites_e": {"Ag1": -0.16, "Ag2": -0.31}, "mean_basin_volumes_Å3": {"Ca": 15.1, "Ag": 20.9, "Ga": 18.2}}, "ground_state": {"method": "r²SCAN", "program": "our DFT code", "energy_above_hull_meV_per_atom": 82, "magnetic_order": "none"}, "run_times": {"this_property": ["Our DFT code, r²SCAN single point with Bader charges (8 atoms, 640 k-points): 20 s on 4 vCPUs (AMD EPYC)."]}}